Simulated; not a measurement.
{"formula": "Mg(BF4)F", "space_group": "C2/c", "property": "relaxed structure and formation energy", "method": {"name": "r²SCAN", "program": "dft", "known_error": "On oxides and halides in our tests, it missed measured formation enthalpies by 0.07 eV per atom and volumes by 1% on average. Its competing phases and elements may have used any of our builds. Put on one zero, their energies agreed within 0.13 meV per atom in nine of ten, but about one magnetic run in fifty ended in another state."}, "notes": ["The hull is built from a list of measured and predicted phases of these elements, in the same method. Most of those were relaxed by a learned potential and then loosely by DFT, which in a few left the potential's cell as it was.", "A label such as F1 counts that element's sites, in the structure's order.", "The formation energy is relative to hcp Mg, α-rhombohedral B and F₂ molecules.", "Our list of phases has no other structure of this formula, so none was compared.", "The gap of a halide in r²SCAN is typically 25 to 35% too narrow, by our tests."], "values": {"formation_energy_eV_per_atom": -3.392, "energy_above_hull_meV_per_atom": 16, "cohesive_energy_eV_per_atom": 5.15, "band_gap_eV": 8.48, "gap_is_direct": false, "least_direct_gap_eV": 8.52, "density_g_per_cm3": 2.66, "volume_Å3_per_atom": 11.62, "magnetic_order": "none", "dimensions_of_bonding": 3, "is_polar": false, "nearest_neighbours_Å": {"B–F": 1.39, "Mg–F": 1.88}, "neighbours": {"Mg": "6 F (2 at 1.88, 2 at 2.05 and 2 at 2.06 Å) [MgF₆ octahedron]", "B": "4 F (2 at 1.39 and 2 at 1.41 Å)", "F1": "2 Mg at 1.88 Å (146° apart)", "F2": "1 B at 1.41 Å and 1 Mg at 2.06 Å", "F3": "1 B at 1.39 Å and 1 Mg at 2.05 Å"}, "shortest_distances_of_other_pairs_Å": {"Mg–Mg": 3.6}, "lowest_mixture_of_other_formulas": [{"formula": "Mg(BF4)2", "space_group": "P-3m1", "share_of_atoms": 0.786, "formation_energy_eV_per_atom": -3.291, "structure_is_by_analogy": true}, {"formula": "MgF2", "space_group": "P4_2/mnm", "share_of_atoms": 0.214, "formation_energy_eV_per_atom": -3.835, "structure_is_from": "the Materials Project"}], "energy_above_that_mixture_meV_per_atom": 16}, "structure": {"cell": {"a": 7.327, "b": 7.101, "c": 7.19, "beta": 119.55}, "sites": [["Mg", "4a", 0, 0, 0], ["B", "4e", 0, 0.3886, 0.25], ["F", "4e", 0, 0.9233, 0.25], ["F", "8f", -0.0049, 0.2749, 0.0875], ["F", "8f", 0.1786, 0.5019, 0.3365]], "relaxed_in": "r²SCAN", "before_relaxation": {"source": "a calculated one from the Alexandria database", "space_group": "C2/c", "cell": {"a": 7.378, "b": 7.471, "c": 7.263, "beta": 118.88}, "sites": [["Mg", "4a", 0, 0, 0], ["B", "4e", 0, 0.3758, 0.25], ["F", "4e", 0, 0.9257, 0.25], ["F", "8f", 0.0076, 0.2667, 0.0937], ["F", "8f", 0.1778, 0.4854, 0.3445]]}}, "notes_on_the_results": {"notes": ["DFT reaches this structure both by itself and after a learned potential has taken the relaxation's first steps. No distortion of lower symmetry was looked for, except any that an order of spins or orbitals brings, so the crystal may be unstable against one.", "Through its 6 F, Mg shares corners with 2 Mg (Mg–F–Mg 146°) and 4 B. Through its 4 F, B shares corners with 4 Mg.", "No moments survive from a start with parallel spins.", "The band gap is indirect, from a point near k = (0.32, 0, 0.23) to Γ. The least direct gap lies at Γ. Here k is in the reciprocal axes of the conventional cell."]}, "run_times": {"relaxation_and_ground_state": ["The learned potential PET-MAD, first guess at the structure, which DFT may not use (14 atoms): 18 s on 4 vCPUs (AMD EPYC).", "r²SCAN single point, 3 runs (14 atoms): from 11 s (54 k-points, spin-polarised) to 15 s (243 k-points) on 4 vCPUs (AMD EPYC), summing to 38 s.", "r²SCAN relaxation (14 atoms, 64 k-points, 6 steps): 7 s on 16 vCPUs (AMD EPYC).", "r²SCAN relaxation (14 atoms, 32 k-points, 7 steps): 11 s on 4 vCPUs (AMD EPYC).", "r²SCAN single point with band energies (14 atoms, 64 k-points, bands at 107 k-points): 7 s on 16 vCPUs (AMD EPYC).", "r²SCAN single point with band energies (14 atoms, 64 k-points, bands at 15 k-points): 8 s on 4 vCPUs (AMD EPYC).", "Together these used 8.7 vCPU-minutes."]}}